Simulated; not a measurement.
{"formula": "C24H12F8I2N6O2", "space_group": "P-1", "property": "relaxed structure and formation energy", "method": {"name": "r²SCAN+rVV10", "program": "dft", "known_error": "On molecular and organic crystals with hydrogen in our tests, none with a Hubbard U, it put 14 formation energies 0.1 eV per atom below their measured enthalpies, and made volumes 5% too small, on average. Its competing phases and elements may have used any of our builds. Put on one zero, their energies agreed within 0.13 meV per atom in nine of ten, but about one magnetic run in fifty ended in another state."}, "notes": ["The values with spin–orbit coupling rest on a further run, with no atom moved. All the others leave it out.", "The hull is built from a list of measured and predicted phases of these elements, in the same method. Most of those were relaxed by a learned potential and then loosely by DFT, which in a few left the potential's cell as it was.", "The formation energy leaves out zero-point energy, which matters with so much hydrogen.", "The cohesive energy is relative to free atoms, and not to free molecules.", "An organic compound can lie far above the hull and still keep, since its bonds change only over high barriers.", "The groups are judged by their atoms' distances, and leave out bonds to metals.", "A label such as C1 counts that element's sites, in the structure's order.", "The formation energy is relative to graphite, H₂ molecules, O₂ molecules, N₂ molecules, solid I₂ and F₂ molecules.", "Our list of phases has no other structure of this formula, so none was compared."], "caution": "Some of these results are doubtful; see the notes after them.", "structure": {"cell": {"a": 5.617, "b": 10.1, "c": 11.442, "alpha": 77.43, "beta": 77.69, "gamma": 81.62}, "sites": [["C", "2i", 0.0034, 0.0864, 0.2749], ["C", "2i", 0.0432, 0.6181, 0.5884], ["C", "2i", 0.0824, 0.6025, 0.2757], ["C", "2i", 0.1285, 0.4633, 0.3221], ["C", "2i", 0.1336, 0.9962, 0.6269], ["C", "2i", 0.2304, 0.9457, 0.8562], ["C", "2i", 0.2535, 0.6748, 0.1904], ["C", "2i", 0.3295, 0.0531, 0.647], ["C", "2i", 0.361, 0.403, 0.2773], ["C", "2i", 0.3785, 0.0269, 0.7639], ["C", "2i", 0.4685, 0.5247, 0.8093], ["C", "2i", 0.481, 0.613, 0.1443], ["H", "2i", -0.016, 0.7253, 0.5561], ["H", "2i", 0.1584, 0.1306, 0.2877], ["H", "2i", 0.2597, 0.9255, 0.9493], ["H", "2i", 0.4355, 0.1184, 0.5721], ["H", "2i", 0.4513, 0.399, 0.5603], ["H", "2i", 0.474, 0.9295, 0.2155], ["O", "2i", 0.3958, 0.6591, 0.463], ["N", "2i", 0.0441, 0.8895, 0.8369], ["N", "2i", 0.0815, 0.0315, 0.5087], ["N", "2i", 0.2593, 0.5663, 0.5473], ["I", "2i", 0.2641, 0.2747, 0.9882], ["F", "2i", 0.1307, 0.3282, 0.6845], ["F", "2i", 0.1941, 0.8087, 0.1541], ["F", "2i", 0.2524, 0.5913, 0.8474], ["F", "2i", 0.4238, 0.2707, 0.3186]], "relaxed_in": "r²SCAN+rVV10", "before_relaxation": {"source": "a measured one from the Crystallography Open Database", "space_group": "P-1", "cell": {"a": 5.634, "b": 10.483, "c": 11.52, "alpha": 75.36, "beta": 77.56, "gamma": 80.97}, "sites": [["C", "2i", 0.0013, 0.0825, 0.2737], ["C", "2i", 0.0464, 0.6173, 0.5919], ["C", "2i", 0.0887, 0.601, 0.2776], ["C", "2i", 0.1281, 0.4641, 0.3195], ["C", "2i", 0.131, 0.9999, 0.6266], ["C", "2i", 0.2304, 0.9504, 0.8542], ["C", "2i", 0.2599, 0.672, 0.1934], ["C", "2i", 0.3214, 0.0574, 0.644], ["C", "2i", 0.3543, 0.4046, 0.271], ["C", "2i", 0.372, 0.0319, 0.7606], ["C", "2i", 0.4747, 0.5243, 0.8139], ["C", "2i", 0.4823, 0.6115, 0.1441], ["H", "2i", 0.0022, 0.7097, 0.5653], ["H", "2i", 0.1308, 0.1226, 0.2863], ["H", "2i", 0.2648, 0.9341, 0.9342], ["H", "2i", 0.4153, 0.113, 0.5776], ["H", "2i", 0.495, 0.379, 0.554], ["H", "2i", 0.4985, 0.9302, 0.2241], ["O", "2i", 0.3951, 0.6608, 0.4668], ["N", "2i", 0.0478, 0.8932, 0.8382], ["N", "2i", 0.0771, 0.0327, 0.507], ["N", "2i", 0.2581, 0.5656, 0.5496], ["I", "2i", 0.2624, 0.2769, 0.9848], ["F", "2i", 0.1197, 0.3314, 0.6791], ["F", "2i", 0.2073, 0.8039, 0.1599], ["F", "2i", 0.263, 0.5896, 0.8555], ["F", "2i", 0.4091, 0.2735, 0.3084]]}}, "values": {"formation_energy_eV_per_atom": -0.231, "energy_above_hull_meV_per_atom": 424, "cohesive_energy_eV_per_atom": 5.0, "band_gap_eV": 1.88, "gap_is_direct": true, "least_direct_gap_eV": 1.88, "density_g_per_cm3": 2.22, "volume_Å3_per_atom": 11.4, "magnetic_order": "none", "formation_energy_with_spin_orbit_eV_per_atom": -0.23, "band_gap_with_spin_orbit_eV": 1.86, "least_direct_gap_with_spin_orbit_eV": 1.86, "covalent_groups_of_non_metals_per_formula_unit": {"C10H8N4": 1, "C7H2F4INO": 2}, "dimensions_of_bonding": 0, "is_polar": false, "nearest_neighbours_Å": {"H–O": 0.99, "C–H": 1.08, "N–N": 1.26, "C–N": 1.28, "C–F": 1.33, "C–C": 1.38, "C–I": 2.11}, "neighbours": {"C1, C2 and C6": "1 H at 1.08 to 1.09 Å, 1 N at 1.28 to 1.34 Å and 1 C at 1.39 to 1.45 Å (N–C–C 121 to 123°)", "C3, C7, C9 and C11": "1 F at 1.33 to 1.34 Å and 2 C at 1.38 to 1.40 Å", "C4": "3 C (2 at 1.40 and 1 at 1.45 Å)", "C5": "2 C at 1.39 and 1.40 Å and 1 N at 1.40 Å", "C8 and C10": "1 H at 1.08 Å and 2 C at 1.38 to 1.39 Å (C–C–C 119°)", "C12": "2 C at 1.39 Å (117° apart) and 1 I at 2.11 Å", "H1, H2, H3, H4 and H6": "1 C at 1.08 to 1.09 Å", "H5": "1 O at 0.99 Å, facing 1 N at 1.86 Å (O–H···N 152°)", "O": "1 H at 0.99 Å and 1 N at 1.38 Å", "N1": "2 C at 1.33 and 1.34 Å (119° apart)", "N2": "1 N at 1.26 Å and 1 C at 1.40 Å (N–N–C 115°)", "N3": "1 C at 1.28 Å and 1 O at 1.38 Å (C–N–O 113°)", "I": "1 C at 2.11 Å", "F1, F2, F3 and F4": "1 C at 1.33 to 1.34 Å"}, "lowest_mixture_of_other_formulas": [{"formula": "C", "share_of_atoms": 0.421}, {"formula": "NH4(HF)3F", "space_group": "R3c", "share_of_atoms": 0.381, "formation_energy_eV_per_atom": -1.365, "structure_is_from": "the Materials Project"}, {"formula": "N2", "space_group": "P4_2/mnm", "share_of_atoms": 0.079, "formation_energy_eV_per_atom": -0.047, "structure_is_from": "the Materials Project"}, {"formula": "CO2", "space_group": "Pa-3", "share_of_atoms": 0.056, "formation_energy_eV_per_atom": -1.384, "structure_is_from": "the Materials Project"}, {"formula": "I2", "share_of_atoms": 0.037}, {"formula": "CF4", "space_group": "C2/c", "share_of_atoms": 0.026, "formation_energy_eV_per_atom": -2.036, "structure_is_from": "the Materials Project"}], "energy_above_that_mixture_meV_per_atom": 424}, "measured": ["Measured at 120 K: a = 5.634 Å, b = 10.483 Å, c = 11.520 Å, α = 75.36°, β = 77.56° and γ = 80.97° (CrystEngComm, 2013; COD 7209544). The relaxed volume is 3.7% smaller. In the measured cell, the relaxed fractional coordinates put every atom but H within 0.16 Å of its measured place, and every H within 0.31 Å. A measured place of H is often rough, above all where it was found with X-rays, which hardly see H and put it too near the atom that it is bonded to."], "notes_on_the_results": {"notes": ["DFT reaches this structure both by itself and after a learned potential has taken the relaxation's first steps. No distortion of lower symmetry was looked for, except any that an order of spins or orbitals brings, so the crystal may be unstable against one.", "The strongest bonds, judged by their lengths, form separate C₁₀H₈N₄ and C₇H₂ONIF₄ groups, and the shortest contact between those is H–N at 1.86 Å. That joins two of one kind of part, and not parts of different kinds. Between atoms other than H it is N–I at 2.77 Å.", "No moments survive from a start with parallel spins.", "The band gap is direct, at the zone-boundary point k = (0.5, 0.5, 0). The conduction bands are as low at the zone-boundary point k = (0.5, 0, 0), to within 0.01 eV. Here k is in the reciprocal axes of the conventional cell.", "In our tests on crystals of molecules, so narrow a gap in r²SCAN+rVV10 was typically 25 to 40% narrower than HSE06's, which may itself be too narrow."]}, "run_times": {"relaxation_and_ground_state": ["The learned potential PET-MAD, first guess at the structure, which DFT may not use (54 atoms): 51 s on 4 vCPUs (AMD EPYC).", "r²SCAN+rVV10 single point, 3 runs (54 atoms): from 7 s (12 k-points) to 16 s (16 k-points, spin-polarised) on 16 vCPUs (AMD EPYC), summing to 37 s.", "r²SCAN+rVV10 relaxation, 4 runs (54 atoms): from 11 s (16 k-points, 2 steps) to 50 s (16 k-points, 16 steps) on 16 vCPUs, summing to 2.1 min.", "r²SCAN+rVV10 single point with band energies, 2 runs (54 atoms, 16 k-points): 22 s (bands at 44 k-points) and 27 s (bands at 75 k-points) on 16 vCPUs (AMD EPYC).", "r²SCAN+rVV10+SOC single point with band energies (54 atoms, 12 k-points, bands at 13 k-points): 25 s on 16 vCPUs (AMD EPYC).", "Together these used 66 vCPU-minutes."]}}